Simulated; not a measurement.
{"subject": "A step of wet etching: the Ge–N bond of Ge(OH)₃–NHGe(OH)₃, attacked in water by HF with H₃O⁺, with 3 further water molecules", "context": "The cluster is a free molecule that stands for one site of the oxidised surface of a nitride of Ge, with no lattice to hold it. The etchant is met in acidified HF. Clusters and etchants are crossed systematically, so this needn't be a workable etch, and one step's rate isn't a film's etch rate.", "cluster_smiles": "[OH][Ge]([OH])([OH])[NH:2][Ge:1]([OH])([OH])[OH]", "etchant_smiles": "[FH:3].[OH3+]", "numbered_atoms": "1 is the centre, 2 leaves it, and 3 or an atom like it attacks. Protons on N, O, S and halogens are free to move, so the names are of the starting forms.", "total_charge": 1, "method": {"search": "A learned potential (OrbMol-v2), with a correction for the solvent that we fitted to DFT, searched at random for the complexes, intermediates and saddles, with protons passing directly or by way of the other molecules. It kept only paths on which the named etchant breaks the named bond, though a water may bind the centre too, and which leave the cluster's other bonds whole. So an attack by another of the molecules, on another bond or on a capping group may be faster. Most of that search ran on a quicker network that we taught to copy the potential, which then refined the lowest. All structures are closed shells, so no path by way of radicals, or of the solid's own electrons and holes, was searched.", "structures_and_vibrations": "B3LYP-D4 in PySCF, in a C-PCM continuum of water with SMD's radii (but at least 2 Å for metals), then converged the lowest candidates, followed each saddle downhill to both its ends by relaxations in short steps, and gave the vibrations, by differences of its forces. Its basis is def2-SVP on H to F, and def2-TZVP on heavier atoms without the main groups' f functions, with diffuse functions on N, chalcogens and halogens. Every structure, vibration and energy here is from DFT or beyond. ", "energies": "Final energies are single points by PySCF, in the def2-TZVPD basis with density fitting, in SMD's continuum of water at 25 °C, with SMD18's radii for Br and I and at least 2 Å for each metal. Elements past Kr have def2's scalar-relativistic core potentials, and there is no other relativity, no spin–orbit coupling and no counterpoise correction. The second continuum is C-PCM, with 1.2 times the van der Waals radii (1.32 Å for H, and at least 2.4 Å for metals) and no surface tensions. The values in a vacuum are on the same structures. There most ions with two or more negative charges don't bind their last electrons, which only the basis holds in. CCSD(T) is a composite estimate of its basis limit in a vacuum, with ωB97M-V's solvation energy added: Hartree–Fock in quadruple zeta, MP2's correlation extrapolated from triple and quadruple zeta (both by PySCF), and Psi4's DLPNO-CCSD(T) less its local MP2 in triple zeta, with its normal cut-offs, but for a tight one on pairs and looser ones on triples. The bases are jun-cc-pV(n+d)Z for H, B to F and Al to Cl, cc-pwCVnZ for the d block, and aug-cc-pwCVnZ less its highest diffuse shell for the heavier p block, with core potentials from Cu on. The d block's outer cores and the heavier p block's d shells are correlated, and other cores are frozen. On 14 small reactions of ours, the local approximation was 0.014 eV (0.6% of their mean size) from canonical CCSD(T) on average, and at most 0.04 eV (3%), and bound every complex a little too weakly.", "charges_and_bond_orders": "Charges, Wiberg's bond orders (both in intrinsic atomic orbitals) and frontier levels are ωB97M-V's in SMD. Atoms are numbered by their lines in that point's own structure, and angles are in degrees.", "free_energies": "A free energy adds to each method's energy the zero-point and thermal terms of a rigid rotor and harmonic oscillator, with Grimme's free-rotor entropy for soft modes, at 1 mol/L. Each state is the lowest arrangement that was found for it, with no symmetry number or entropy of conformers, so values are for one bond. Changes of conformer and of hydrogen bonds, the moves of protons away from an intermediate's centre or within the reactants' and products' complexes, and a metal's uptake of water are all taken to be fast.", "barriers_and_rates": "The barrier is the largest rise in free energy along the path, from the separate reactants, their complex, or any intermediate that is reached before that rise's top. B3LYP-D4, with estimated thermal terms, judges which minima off the path are so reached. But where such a minimum seemed deep enough to raise the barrier, and its way in lay within about 30 kJ/mol of that top, ωB97M-V at 25 °C settles it for all methods. Every method's barrier is along the path that is lowest by ωB97M-V, which needn't be its own lowest. Rates are Eyring's, with no tunnelling or recrossing. The continuum is that of pure water at 25 °C at every temperature, which is a rough stand-in for a hot or concentrated bath, and its own entropy is counted in the energy. Bringing molecules together costs a gas's entropy here, so a barrier from the separate reactants probably grows too fast with temperature, by roughly 15 kJ/mol in 100 K, and these rates give no reliable activation energy."}, "known_errors": "These calculations missed their check against measurements, in every method. On 31 measured rates of molecules in water, ωB97M-V's barriers are 13 kJ/mol (17%) off on average, which is over a hundredfold in rate. It orders 49 of 53 clearly different pairs of molecules' rates rightly, but its differences are about as far off as the measured ones are large. Against 19 etch rates of Si, Ge and their compounds, each taken as one site's barrier, it's 27 kJ/mol (30%) off, and orders only 16 of 21 clear pairs rightly, so it doesn't predict selectivities. Its 22 activation energies are 30 kJ/mol (51%) too low on average. No molecule tested an oxidation, fluoride's attack on Si, or any bond of Si or Ge but Si–O, and nothing tested HfO₂, ZrO₂, a low-k film or any III–V compound but AlN. In our own tests, three new searches in place of the one, with an earlier and less thorough way of following them up, moved 102 barriers by 4 kJ/mol (6%) on average, 13 of them by over 10, and by at most 26. Converging and vibrating the structures again in a triple-zeta basis on every atom moved 21 smaller cases' barriers by 1.2 kJ/mol (1.4%) on average, and by at most 4. The forces leave out the grid's response. Adding it, on a finer grid, moved 34 structures' free energies by 0.3 kJ/mol on average (0.4% of a typical barrier), and by at most 3.", "separate_reactants": {"about": "The zero of every level is the cluster alone at 1 mol/L, and the etchant together with its waters at 1 mol/L, each in the continuum. That leaves out the coming together of HF and H₃O⁺ from a dilute bath, whose free energy is +21 kJ/mol by ωB97M-V at 1 mol/L, from three waters round each.", "cluster": {"centre": "Ge6", "centre's_charge": 1.75, "centre's_neighbours": [{"atoms": "Ge6–N5", "group": "NH(Ge), which leaves", "length_ang": 1.818, "bond_order": 0.82, "charge": -1.1, "hydrogen_bonds_accepted": 0}, {"atoms": "Ge6–O7", "group": "OH", "length_ang": 1.779, "bond_order": 0.77, "charge": -0.89, "hydrogen_bonds_accepted": 0, "angle_from_the_leaving_atom": 110}, {"atoms": "Ge6–O8", "group": "OH", "length_ang": 1.785, "bond_order": 0.76, "charge": -0.88, "hydrogen_bonds_accepted": 0, "angle_from_the_leaving_atom": 115}, {"atoms": "Ge6–O9", "group": "OH", "length_ang": 1.782, "bond_order": 0.76, "charge": -0.88, "hydrogen_bonds_accepted": 0, "angle_from_the_leaving_atom": 108}], "highest_filled_eV": -10.398, "lowest_empty_eV": 0.372}, "etchant_with_its_waters": {"molecules": "HF + H₃O⁺ + 3 H₂O", "highest_filled_eV": -12.274, "imaginary_modes_counted_as_real_per_cm": ["30i"]}}, "mechanism": "associative: the centre takes a new group, and the bond breaks afterwards", "lowest_path_found": [{"point": "the reactants' complex", "molecules": "Ge₂H₈NO₆⁺ + F⁻ + H₃O⁺ + 3 H₂O", "free_energy_at_25_C_kJ_per_mol": {"ωB97M-V": 10.2, "PBE0-D3(BJ)": 1.7, "r²SCAN-D4": -0.9, "LC-ωPBE-D3(BJ)": 13.8, "ωB97M-V in C-PCM": 26.4}, "energy_without_thermal_terms_by_ωB97M-V_kJ_per_mol": -70.3, "centre": "Ge6", "centre's_charge": 1.78, "centre's_neighbours": [{"atoms": "Ge6–N5", "group": "NH₂(Ge), which leaves", "length_ang": 1.941, "bond_order": 0.6, "charge": -0.9, "hydrogen_bonds_accepted": 0}, {"atoms": "Ge6–O7", "group": "OH", "length_ang": 1.758, "bond_order": 0.81, "charge": -0.83, "hydrogen_bonds_accepted": 1, "angle_from_the_leaving_atom": 112}, {"atoms": "Ge6–O8", "group": "OH", "length_ang": 1.759, "bond_order": 0.83, "charge": -0.87, "hydrogen_bonds_accepted": 0, "angle_from_the_leaving_atom": 104}, {"atoms": "Ge6–O9", "group": "OH", "length_ang": 1.759, "bond_order": 0.83, "charge": -0.85, "hydrogen_bonds_accepted": 0, "angle_from_the_leaving_atom": 103}], "imaginary_modes_counted_as_real_per_cm": ["25i"]}, {"point": "saddle 1", "what": "Between the two ends of its descents, Ge6–F10 forms.", "unstable_mode_per_cm": "92i", "that_mode_mostly_changes": ["Ge6–F10"], "free_energy_at_25_C_kJ_per_mol": {"ωB97M-V": 12.6, "PBE0-D3(BJ)": 12.0, "r²SCAN-D4": 4.0, "LC-ωPBE-D3(BJ)": 20.3, "ωB97M-V in C-PCM": 22.8}, "energy_without_thermal_terms_by_ωB97M-V_kJ_per_mol": -68.6, "centre": "Ge6", "centre's_charge": 1.76, "centre's_neighbours": [{"atoms": "Ge6–N5", "group": "NH₂(Ge), which leaves", "length_ang": 1.948, "bond_order": 0.58, "charge": -0.89, "hydrogen_bonds_accepted": 0}, {"atoms": "Ge6–O7", "group": "OH", "length_ang": 1.76, "bond_order": 0.8, "charge": -0.82, "hydrogen_bonds_accepted": 1, "angle_from_the_leaving_atom": 112}, {"atoms": "Ge6–O8", "group": "OH", "length_ang": 1.76, "bond_order": 0.83, "charge": -0.84, "hydrogen_bonds_accepted": 0, "angle_from_the_leaving_atom": 112}, {"atoms": "Ge6–O9", "group": "OH", "length_ang": 1.774, "bond_order": 0.78, "charge": -0.87, "hydrogen_bonds_accepted": 0, "angle_from_the_leaving_atom": 103}, {"atoms": "Ge6–F10", "group": "F", "length_ang": 2.572, "bond_order": 0.11, "charge": -0.64, "hydrogen_bonds_accepted": 1, "angle_from_the_leaving_atom": 73}]}, {"point": "intermediate 1", "what": "an adduct", "molecules": "Ge₂H₈NO₆F + H₃O⁺ + 3 H₂O", "free_energy_at_25_C_kJ_per_mol": {"ωB97M-V": -32.3, "PBE0-D3(BJ)": -31.0, "r²SCAN-D4": -39.2, "LC-ωPBE-D3(BJ)": -26.5, "ωB97M-V in C-PCM": -21.8}, "energy_without_thermal_terms_by_ωB97M-V_kJ_per_mol": -125.1, "centre": "Ge6", "centre's_charge": 1.76, "centre's_neighbours": [{"atoms": "Ge6–N5", "group": "NH₂(Ge), which leaves", "length_ang": 2.051, "bond_order": 0.46, "charge": -0.88, "hydrogen_bonds_accepted": 0}, {"atoms": "Ge6–O7", "group": "OH", "length_ang": 1.804, "bond_order": 0.71, "charge": -0.84, "hydrogen_bonds_accepted": 1, "angle_from_the_leaving_atom": 86}, {"atoms": "Ge6–O8", "group": "OH", "length_ang": 1.8, "bond_order": 0.71, "charge": -0.83, "hydrogen_bonds_accepted": 1, "angle_from_the_leaving_atom": 89}, {"atoms": "Ge6–O9", "group": "OH", "length_ang": 1.802, "bond_order": 0.72, "charge": -0.85, "hydrogen_bonds_accepted": 1, "angle_from_the_leaving_atom": 87}, {"atoms": "Ge6–F10", "group": "F", "length_ang": 1.84, "bond_order": 0.52, "charge": -0.63, "hydrogen_bonds_accepted": 0, "angle_from_the_leaving_atom": 178}]}, {"point": "saddle 2", "what": "Between the two ends of its descents, Ge6–N5 breaks.", "unstable_mode_per_cm": "82i", "that_mode_mostly_changes": ["N5–Ge6"], "free_energy_at_25_C_kJ_per_mol": {"ωB97M-V": 0.9, "PBE0-D3(BJ)": -0.1, "r²SCAN-D4": -6.1, "LC-ωPBE-D3(BJ)": 10.5, "ωB97M-V in C-PCM": 1.2}, "energy_without_thermal_terms_by_ωB97M-V_kJ_per_mol": -84.0, "centre": "Ge6", "centre's_charge": 1.84, "centre's_neighbours": [{"atoms": "Ge6–N5", "group": "NH₂(Ge), which leaves", "length_ang": 3.037, "bond_order": 0.07, "charge": -0.96, "hydrogen_bonds_accepted": 0}, {"atoms": "Ge6–O7", "group": "OH", "length_ang": 1.783, "bond_order": 0.73, "charge": -0.81, "hydrogen_bonds_accepted": 1, "angle_from_the_leaving_atom": 77}, {"atoms": "Ge6–O8", "group": "OH", "length_ang": 1.761, "bond_order": 0.81, "charge": -0.84, "hydrogen_bonds_accepted": 0, "angle_from_the_leaving_atom": 73}, {"atoms": "Ge6–O9", "group": "OH", "length_ang": 1.755, "bond_order": 0.81, "charge": -0.84, "hydrogen_bonds_accepted": 1, "angle_from_the_leaving_atom": 87}, {"atoms": "Ge6–F10", "group": "F", "length_ang": 1.763, "bond_order": 0.62, "charge": -0.58, "hydrogen_bonds_accepted": 0, "angle_from_the_leaving_atom": 172}]}, {"point": "the products' complex", "molecules": "GeH₅O₄F + GeH₆NO₃⁺ + 3 H₂O", "free_energy_at_25_C_kJ_per_mol": {"ωB97M-V": -45.2, "PBE0-D3(BJ)": -40.6, "r²SCAN-D4": -51.9, "LC-ωPBE-D3(BJ)": -37.2, "ωB97M-V in C-PCM": -47.5}, "energy_without_thermal_terms_by_ωB97M-V_kJ_per_mol": -134.4, "centre": "Ge6", "centre's_charge": 1.79, "centre's_neighbours": [{"atoms": "Ge6–N5", "group": "NH₃(Ge), which leaves", "length_ang": 5.415, "bond_order": 0, "charge": -0.76, "hydrogen_bonds_accepted": 0}, {"atoms": "Ge6–O7", "group": "OH", "length_ang": 1.788, "bond_order": 0.76, "charge": -0.87, "hydrogen_bonds_accepted": 0}, {"atoms": "Ge6–O8", "group": "OH", "length_ang": 1.802, "bond_order": 0.69, "charge": -0.82, "hydrogen_bonds_accepted": 1}, {"atoms": "Ge6–O9", "group": "OH", "length_ang": 1.797, "bond_order": 0.72, "charge": -0.85, "hydrogen_bonds_accepted": 1}, {"atoms": "Ge6–F10", "group": "F", "length_ang": 1.85, "bond_order": 0.51, "charge": -0.64, "hydrogen_bonds_accepted": 0}, {"atoms": "Ge6–O12", "group": "OH₂", "length_ang": 1.966, "bond_order": 0.44, "charge": -0.7, "hydrogen_bonds_accepted": 0}]}], "barrier": {"at_25_C_kJ_per_mol": {"ωB97M-V": 33.2, "PBE0-D3(BJ)": 30.8, "r²SCAN-D4": 33.1, "LC-ωPBE-D3(BJ)": 37.0, "ωB97M-V in C-PCM": 26.4}, "range_over_the_methods_kJ_per_mol": 10.6, "that_range_as_percent_of_ωB97M-V's_barrier": 32, "by_ωB97M-V_it_runs": "from intermediate 1 to saddle 2", "its_parts_by_ωB97M-V_kJ_per_mol": {"energy_in_a_vacuum": 35.7, "the_continuum": 5.4, "zero_point_energy": -7.6, "thermal_enthalpy": 0.0, "minus_T_times_entropy": -0.4}, "the_same_rise_by_the_structures'_B3LYP-D4_kJ_per_mol": 26.7}, "rates": [{"celsius": 25, "barrier_by_ωB97M-V_kJ_per_mol": 33.2, "log10_of_the_rate_per_second_with_1_mol_per_L_of_etchant_with_its_parts_together": {"ωB97M-V": 7.0, "PBE0-D3(BJ)": 7.4, "r²SCAN-D4": 7.0, "LC-ωPBE-D3(BJ)": 6.3, "ωB97M-V in C-PCM": 8.2}}, {"celsius": 80, "barrier_by_ωB97M-V_kJ_per_mol": 33.2, "log10_of_the_rate_per_second_with_1_mol_per_L_of_etchant_with_its_parts_together": {"ωB97M-V": 8.0, "PBE0-D3(BJ)": 8.3, "r²SCAN-D4": 8.0, "LC-ωPBE-D3(BJ)": 7.4, "ωB97M-V in C-PCM": 7.2}}], "other_minima": [{"point": "intermediate 2", "what": "an adduct", "molecules": "Ge₂H₉NO₆F⁺ + 4 H₂O", "free_energy_at_25_C_kJ_per_mol": {"ωB97M-V": -20.4, "PBE0-D3(BJ)": -13.7, "r²SCAN-D4": -22.4, "LC-ωPBE-D3(BJ)": -10.7, "ωB97M-V in C-PCM": -11.8}, "energy_without_thermal_terms_by_ωB97M-V_kJ_per_mol": -105.8, "centre": "Ge6", "centre's_charge": 1.77, "centre's_neighbours": [{"atoms": "Ge6–N5", "group": "NH₂(Ge), which leaves", "length_ang": 1.956, "bond_order": 0.57, "charge": -0.9, "hydrogen_bonds_accepted": 0}, {"atoms": "Ge6–O7", "group": "OH", "length_ang": 1.778, "bond_order": 0.79, "charge": -0.86, "hydrogen_bonds_accepted": 0, "angle_from_the_leaving_atom": 119}, {"atoms": "Ge6–O8", "group": "OH", "length_ang": 1.78, "bond_order": 0.78, "charge": -0.86, "hydrogen_bonds_accepted": 0, "angle_from_the_leaving_atom": 114}, {"atoms": "Ge6–O9", "group": "OH₂", "length_ang": 1.967, "bond_order": 0.44, "charge": -0.7, "hydrogen_bonds_accepted": 0, "angle_from_the_leaving_atom": 92}, {"atoms": "Ge6–F10", "group": "F", "length_ang": 1.841, "bond_order": 0.52, "charge": -0.63, "hydrogen_bonds_accepted": 0, "angle_from_the_leaving_atom": 89}]}], "ways_into_side_wells": [{"from": "intermediate 1", "to": "intermediate 2", "point": "saddle 3", "what": "Between the two ends of its descents, H25 moves from O11 to O9.", "unstable_mode_per_cm": "360i", "that_mode_mostly_changes": ["O11–H25", "O9–H25"], "free_energy_at_25_C_kJ_per_mol": {"ωB97M-V": -23.5, "PBE0-D3(BJ)": -20.7, "r²SCAN-D4": -32.0, "LC-ωPBE-D3(BJ)": -18.2, "ωB97M-V in C-PCM": -16.8}, "energy_without_thermal_terms_by_ωB97M-V_kJ_per_mol": -102.4, "note": "By ωB97M-V, with the thermal terms, it lies under a neighbouring minimum, and so is no barrier from that side.", "centre": "Ge6", "centre's_charge": 1.77, "centre's_neighbours": [{"atoms": "Ge6–N5", "group": "NH₂(Ge), which leaves", "length_ang": 2.05, "bond_order": 0.47, "charge": -0.89, "hydrogen_bonds_accepted": 0}, {"atoms": "Ge6–O7", "group": "OH", "length_ang": 1.795, "bond_order": 0.73, "charge": -0.85, "hydrogen_bonds_accepted": 1, "angle_from_the_leaving_atom": 86}, {"atoms": "Ge6–O8", "group": "OH", "length_ang": 1.785, "bond_order": 0.77, "charge": -0.87, "hydrogen_bonds_accepted": 0, "angle_from_the_leaving_atom": 87}, {"atoms": "Ge6–O9", "group": "OH₂", "length_ang": 1.845, "bond_order": 0.6, "charge": -0.73, "hydrogen_bonds_accepted": 0, "angle_from_the_leaving_atom": 92}, {"atoms": "Ge6–F10", "group": "F", "length_ang": 1.83, "bond_order": 0.53, "charge": -0.62, "hydrogen_bonds_accepted": 0, "angle_from_the_leaving_atom": 178}], "other_changing_bonds": [{"atoms": "O9–H25", "length_ang": 1.151, "bond_order": 0.47}, {"atoms": "O11–H25", "length_ang": 1.273, "bond_order": 0.36}]}], "net_reaction": {"about": "That bond's reaction with the neutral reagent, between separate molecules in the continuum with no explicit water, each at 1 mol/L but for water, which is pure. Against eight measured equilibria, ωB97M-V's net reactions are 28 kJ/mol (109%) too favourable for the four in which HF replaces a borate's OH, and 6 (47%) off on average for the rest. Against the NBS tables (Wagman et al., J. Phys. Chem. Ref. Data 11, Suppl. 2, 1982), ωB97M-V in SMD hydrates a lone HF 14 kJ/mol (43%) too weakly, and a water 4 kJ/mol (16%) too strongly, which by itself makes the side with HF too high.", "smiles": "F + [OH][Ge]([OH])([OH])[NH][Ge]([OH])([OH])[OH] >> [NH2][Ge]([OH])([OH])[OH] + [OH][Ge]([OH])([OH])[F]", "free_energy_at_25_C_kJ_per_mol": {"ωB97M-V": -44.5, "PBE0-D3(BJ)": -40.9, "r²SCAN-D4": -48.9, "LC-ωPBE-D3(BJ)": -41.1, "CCSD(T)": -39.2, "ωB97M-V in C-PCM": -42.0}, "energy_without_thermal_terms_by_ωB97M-V_kJ_per_mol": -29.2}, "other_saddles_or_held_points": {"about": "These are the structures' own B3LYP-D4 energies, with no thermal terms, above the reactants' complex. None is on the paths above.", "list": [{"between": ["the reactants' complex", "intermediate 2"], "is_a_saddle": true, "energy_kJ_per_mol": 30.0, "changing_bonds_ang": ["Ge–F 2.33", "F–H 1.09", "O–H 1.27"]}]}, "starts_in_the_search": 10173, "series": ["M(OH)₃–NHM(OH)₃, in which what changes is the element M", "Ge(OH)₃–NHGe(OH)₃ with each etchant"], "structures_ang": {"the separate cluster": ["O 1.859 0.917 -0.217", "Ge 1.370 -0.513 0.744", "O 1.981 -0.471 2.413", "O 2.193 -1.984 0.176", "N -0.439 -0.484 0.628", "Ge -1.509 0.432 -0.521", "O -0.510 1.445 -1.589", "O -2.588 -0.574 -1.525", "O -2.645 1.405 0.446", "H 2.781 0.889 -0.519", "H 1.577 0.241 2.935", "H 1.927 -2.224 -0.727", "H -0.925 -1.120 1.261", "H 0.423 1.443 -1.276", "H -2.097 -1.132 -2.151", "H -3.398 1.728 -0.077"], "the reactants' complex": ["O -0.379 1.773 1.021", "Ge -0.586 0.312 1.980", "O -1.784 0.717 3.204", "O 0.848 -0.410 2.674", "N -1.459 -0.989 0.826", "Ge -0.554 -1.996 -0.565", "O 0.966 -1.255 -1.044", "O -1.735 -2.110 -1.865", "O -0.222 -3.530 0.229", "F -3.128 0.034 -1.259", "O -1.605 1.835 -1.348", "O 2.764 -0.453 0.810", "O 0.762 1.102 -2.288", "O 2.036 2.023 -0.060", "H 0.554 1.909 0.677", "H -1.990 -0.019 3.805", "H 1.615 -0.458 2.035", "H -1.904 -1.684 1.446", "H 0.866 -0.434 -1.604", "H -2.360 -1.337 -1.809", "H 0.530 -4.009 -0.159", "H -1.255 1.904 -0.413", "H -2.245 -0.505 0.341", "H -0.794 1.562 -1.870", "H -2.346 0.984 -1.341", "H 3.595 -0.944 0.893", "H 2.236 -0.893 0.099", "H 1.124 1.266 -3.172", "H 1.339 1.581 -1.644", "H 2.593 2.795 0.123", "H 2.520 1.232 0.279"], "saddle 1": ["O -0.417 1.697 1.105", "Ge -0.676 0.189 1.984", "O -1.865 0.376 3.269", "O 0.765 -0.629 2.549", "N -1.652 -0.999 0.803", "Ge -0.755 -1.998 -0.609", "O 0.605 -1.106 -1.281", "O -1.894 -2.870 -1.630", "O -0.010 -3.349 0.265", "F -2.255 -0.254 -1.761", "O -1.515 1.940 -1.343", "O 2.581 -0.674 0.567", "O 0.873 1.461 -2.249", "O 2.064 1.954 0.145", "H 0.532 1.832 0.809", "H -1.610 1.039 3.934", "H 1.488 -0.677 1.862", "H -2.125 -1.695 1.400", "H 0.477 -0.225 -1.710", "H -2.427 -2.219 -2.122", "H 0.725 -3.070 0.835", "H -1.253 1.929 -0.380", "H -2.401 -0.460 0.343", "H -0.626 1.931 -1.814", "H -1.915 0.899 -1.557", "H 3.360 -1.251 0.557", "H 2.001 -0.957 -0.179", "H 1.466 1.759 -1.516", "H 1.304 1.695 -3.084", "H 2.672 2.645 0.451", "H 2.484 1.086 0.357"], "intermediate 1": ["O 0.318 -2.468 -1.247", "Ge 0.679 -2.040 0.416", "O 2.457 -1.997 0.527", "O -0.010 -3.179 1.570", "N 0.023 -0.314 0.872", "Ge -1.973 0.047 1.183", "O -1.469 1.712 1.659", "O -2.273 -0.275 -0.563", "O -1.932 -1.325 2.351", "F -3.749 0.388 1.520", "O 0.138 3.117 -0.103", "O 3.275 0.391 -0.709", "O 1.313 1.623 -1.821", "O -0.430 -0.155 -2.494", "H 0.103 -1.683 -1.811", "H 2.787 -2.005 1.441", "H -0.794 -2.751 1.989", "H 0.498 -0.034 1.740", "H -2.237 2.247 1.920", "H -3.212 -0.168 -0.785", "H -2.810 -1.495 2.729", "H 0.623 0.938 -2.133", "H 0.860 2.225 -1.117", "H 0.766 3.622 0.436", "H -0.431 2.628 0.542", "H 3.052 -0.472 -0.290", "H 0.351 0.352 0.164", "H 2.089 1.114 -1.377", "H 3.981 0.197 -1.345", "H -1.204 -0.107 -1.871", "H -0.790 -0.133 -3.394"], "saddle 2": ["O 1.832 -0.109 -0.153", "Ge 1.136 -0.311 1.474", "O -0.136 0.912 1.782", "O 2.522 -0.088 2.572", "N 0.321 -1.947 1.482", "Ge -0.910 -2.509 -1.236", "O -2.268 -1.793 -0.330", "O -0.283 -4.040 -0.633", "O 0.168 -1.279 -1.870", "F -1.679 -3.051 -2.728", "O 0.834 3.343 1.374", "O -0.864 1.274 -2.103", "O 1.460 2.398 -1.119", "O -2.071 0.775 0.120", "H 1.831 0.830 -0.477", "H 0.208 1.854 1.708", "H 2.286 -0.240 3.502", "H 0.938 -2.663 1.876", "H -2.588 -2.357 0.397", "H 0.161 -3.900 0.221", "H 0.834 -0.907 -1.221", "H 2.059 2.799 -1.767", "H 0.642 2.150 -1.610", "H 0.160 4.039 1.344", "H 1.078 3.172 0.433", "H -0.550 0.349 -2.250", "H -0.535 -1.936 2.044", "H -2.231 -0.216 0.009", "H -1.375 1.522 -2.890", "H -1.665 1.070 -0.771", "H -1.317 0.857 0.820"], "the products' complex": ["O -1.586 0.047 2.167", "Ge -2.439 0.057 0.617", "O -4.184 -0.170 0.679", "O -1.796 -1.166 -0.447", "N -2.116 1.780 -0.196", "Ge 2.240 -1.435 -0.323", "O 2.926 -1.916 -1.903", "O 0.595 -2.012 0.134", "O 2.998 -0.217 0.759", "F 3.051 -2.841 0.563", "O -0.640 -0.325 -2.821", "O 1.439 0.079 -1.289", "O 0.623 2.219 0.002", "O 1.068 1.077 2.359", "H -2.082 0.480 2.884", "H 1.728 0.498 1.918", "H -0.875 -1.485 -0.188", "H -1.091 2.024 -0.164", "H 3.423 -2.745 -1.809", "H 0.637 -2.835 0.646", "H 3.631 -0.655 1.351", "H -2.636 2.523 0.288", "H -4.654 0.547 1.138", "H -2.417 1.780 -1.179", "H -1.233 -0.665 -2.115", "H 1.167 0.903 -0.780", "H -0.571 -1.042 -3.471", "H 0.820 1.972 0.949", "H 0.687 -0.128 -1.932", "H 1.066 3.063 -0.174", "H 0.221 0.586 2.335"], "intermediate 2": ["O -2.356 0.515 -2.510", "Ge -1.146 -0.135 -1.402", "O -1.850 -0.792 0.082", "O -0.072 -1.248 -2.238", "N -0.210 1.468 -0.925", "Ge 1.684 1.503 -0.439", "O 2.805 0.402 -1.272", "O 2.053 2.539 0.960", "O 1.444 0.048 0.863", "F 1.923 2.858 -1.663", "O -1.131 -3.349 0.640", "O 1.289 -2.367 -0.148", "O -1.501 2.702 1.237", "O -0.708 0.292 2.324", "H -2.980 -0.158 -2.830", "H -1.636 -1.753 0.228", "H 0.522 -1.718 -1.600", "H -0.303 2.116 -1.719", "H 3.151 0.819 -2.078", "H 2.215 3.451 0.670", "H 0.685 0.142 1.522", "H 1.425 -0.892 0.500", "H -1.314 -3.608 1.558", "H -1.505 -4.060 0.093", "H -1.254 1.991 1.867", "H 2.056 -2.959 -0.144", "H 0.527 -2.870 0.227", "H -0.988 3.477 1.514", "H -0.729 1.936 -0.129", "H -0.832 -0.185 3.159", "H -1.265 -0.165 1.648"], "saddle 3": ["O 2.367 2.030 0.431", "Ge 1.841 0.355 0.550", "O 3.046 -0.657 1.368", "O 1.581 -0.355 -1.044", "N 0.211 0.279 1.541", "Ge -1.483 1.088 0.718", "O -0.420 2.398 0.106", "O -2.199 1.044 2.352", "O -1.747 -0.403 -0.336", "F -2.971 1.818 -0.058", "O -1.974 0.004 -2.712", "O 0.391 1.082 -3.083", "O -0.070 -2.420 -0.382", "O 1.443 -3.033 1.767", "H 1.571 2.574 0.256", "H 3.386 -0.273 2.195", "H 1.035 -1.181 -0.984", "H 0.362 0.776 2.430", "H -0.912 3.040 -0.431", "H -3.110 1.381 2.337", "H -1.125 -1.194 -0.264", "H -2.692 0.627 -2.909", "H 0.034 -0.699 1.808", "H -1.109 0.476 -2.935", "H -1.905 -0.201 -1.457", "H 0.398 2.023 -2.848", "H 0.871 0.632 -2.347", "H 0.413 -2.733 0.430", "H -0.326 -3.205 -0.889", "H 0.998 -2.971 2.627", "H 2.095 -2.302 1.767"]}, "run_times": ["search by a learned potential (OrbMol-v2) plus a model of solvation (31 atoms): 821 s on 32 vCPUs (AMD EPYC).", "convergence of saddles, with the descents to their ends, by B3LYP-D4 in C-PCM water, in PySCF, 4 runs (31 atoms): 904 to 1,392 s each on 16 vCPUs (AMD EPYC).", "relaxation of the lowest candidates by B3LYP-D4 in C-PCM water, in PySCF, 6 runs (31 atoms): 96 to 982 s each on 16 vCPUs (AMD EPYC).", "vibrations by B3LYP-D4 in C-PCM water, in PySCF, 7 runs (31 atoms): 872 to 1,279 s each on 32 vCPUs (AMD EPYC, Intel Xeon).", "def2-TZVPD single points in PySCF, in four functionals in SMD water, and in ωB97M-V also in C-PCM and a vacuum, 8 runs (31 atoms): 863 to 1,069 s each on 8 vCPUs (AMD EPYC).", "search by a learned potential (OrbMol-v2) plus a model of solvation, 3 runs (15 to 16 atoms): 162 to 392 s each on 16 vCPUs (AMD EPYC, Intel Xeon).", "relaxation of the lowest candidates by B3LYP-D4 in C-PCM water, in PySCF (16 atoms): 223 s on 8 vCPUs (AMD EPYC).", "vibrations by B3LYP-D4 in C-PCM water, in PySCF (16 atoms): 286 s on 16 vCPUs (AMD EPYC).", "relaxation of the lowest candidates by B3LYP-D4 in C-PCM water, in PySCF, 8 runs (2 to 15 atoms): 12 to 165 s each on 4 vCPUs (AMD EPYC, Intel Xeon).", "vibrations by B3LYP-D4 in C-PCM water, in PySCF, 4 runs (2 to 15 atoms): 7 to 311 s each on 4 vCPUs (AMD EPYC).", "search by a learned potential (OrbMol-v2) plus a model of solvation, 3 runs (2 to 10 atoms): 11 to 231 s each on 4 vCPUs (AMD EPYC).", "def2-TZVPD single points in PySCF, in four functionals in SMD water, and in ωB97M-V also in C-PCM and a vacuum, 5 runs (2 to 16 atoms): 11 to 407 s each on 4 vCPUs (AMD EPYC, Intel Xeon)."]}